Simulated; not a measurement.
{"formula": "SrCa2Zn", "space_group": "Cmcm", "property": "Bader charges", "method": {"name": "r²SCAN, with Bader's analysis of the density", "program": "our DFT code", "known_error": "In our tests on over 100 crystals, our DFT code's and VASP's mean charges of an element differed by 0.01 e in the median, and by about 0.3 e at most, in perchlorates, where our DFT code's match a calculation with all the electrons."}, "notes": ["A Bader charge is not an oxidation state: in a salt it's usually smaller, and in an alloy it also counts how the atoms share the space.", "Our own script averages the atoms' charges, and gives any maximum of the density on a bond between two like atoms of a non-metal or metalloid to those atoms.", "The remaining notes are on the crystal's structure and ground state.", "r²SCAN can give a metal moments that are too large, or that the real one lacks, and can choose the wrong order."], "caution": "Some of these results are doubtful; see the notes after them.", "structure": {"cell": {"a": 4.294, "b": 13.421, "c": 10.381}, "sites": [["Sr", "4c", 0, 0.0687, 0.25], ["Ca", "8f", 0, 0.3511, 0.064], ["Zn", "4c", 0, 0.7559, 0.25]], "relaxed_in": "r²SCAN", "starting_structure": "a calculated one from the Alexandria database"}, "values": {"mean_charges_e": null}, "ground_state": {"method": "r²SCAN", "program": "our DFT code", "energy_above_hull_meV_per_atom": 23, "magnetic_order": "ferromagnetic"}, "notes_on_the_results": {"notes": ["A run for this analysis departs from the ground state's: a moment differs by 0.31 μB. So one of the two isn't converged, or they are in different states. For that reason its figures, which follow, don't count as the crystal's values.", "Bader charges, in e, as each element's mean: Sr +1.09, Ca +0.83 and Zn −2.65.", "The density has maxima away from the nuclei, whose 0.11 electrons per formula unit belong to no atom.", "The atoms' regions have mean volumes, in Å³, of: Sr 28.6, Ca 28.4 and Zn 61.6.", "The remaining notes are on the crystal's structure and ground state.", "The crystal's relaxation moved far from the starting structure."]}, "run_times": {"this_property": ["Our DFT code, r²SCAN single point with Bader charges, 2 runs (8 atoms, 288 k-points, spin-polarised): 59 to 87 s each on 16 vCPUs."]}}